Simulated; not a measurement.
{"formula": "SnF2", "space_group": "P2_12_12_1", "property": "lattice thermal conductivity", "of": {"temperature_K": 600}, "method": {"name": "the phonons' Boltzmann equation with three-phonon, four-phonon and isotope scattering, and wave-like tunnelling between branches, on forces from r²SCAN", "program": "The DFT code, phono3py 4.13 and FourPhonon 1.3, with our own scripts for the force constants", "known_error": "In our tests near 300 K, some in PBEsol, crystals that were too anharmonic for this method or had imaginary modes came out at 0.3 to 4 times the measured value."}, "notes": ["An element's sites are numbered in the order in which the structure lists them.", "Wavevectors q are in the reciprocal axes of the conventional cell.", "The values leave out spin–orbit coupling.", "The remaining notes are on the crystal's structure and ground state.", "A real form can lie above another if it is made at high pressure or temperature. DFT can also misrank two forms, as r²SCAN puts rutile above anatase, and hcp Co above bcc.", "The gap of a halide in r²SCAN is typically 25 to 35% too narrow, by our tests."], "caution": "Some of these results are doubtful; see the notes after them.", "values": {"conductivity_W_per_m_K": null}, "structure": {"cell": {"a": 4.943, "b": 5.164, "c": 8.584}, "sites": [["Sn", "4a", 0.2446, -0.0005, 0.3773], ["F", "4a", 0.0437, 0.6252, 0.4698], ["F", "4a", 0.1039, 0.2637, 0.7159]], "relaxed_in": "r²SCAN", "starting_structure": "a calculated one from the Materials Project"}, "ground_state": {"method": "r²SCAN", "program": "dft", "energy_above_hull_meV_per_atom": 8, "magnetic_order": "none"}, "notes_on_the_results": {"notes": ["The conductivity isn't settled, since in displacements as large as thermal motion's at 600 K the cubic forces are 35.2% of the harmonic ones, and we trust force constants of the lattice at rest only up to 30%. The fitted force constants give no imaginary phonon.", "Its phonons' widths are on average 42.2% of their frequencies, counting none as over 100%, where we trust this perturbation theory only up to 8%. Without four-phonon scattering, whose calculated rates are unsure once they are so high, the mean width would be 22.5%. The solution itself came to 0.64 W/(m K), as a mean over directions. That and the figures below may be far off, and count as no values. In our tests, crystals that were too anharmonic mostly came out at 0.4 to 0.9 times their measured conductivities, but CuI at 4 times. The force constants were fitted to the forces in 118 randomly displaced supercells, with Born charges found by perturbation theory with r²SCAN.", "By direction, the solution came to 0.62 W/(m K) along a, 0.67 along b and 0.63 along c.", "The heat capacity is 2.21 MJ/(m³ K). In displacements as large as classical thermal motion's, the cubic forces are 35% of the harmonic ones. The strongest bonds set that figure, which says little of a loosely held atom. Over all the modes, most of which carry little heat, the phonons' widths are on average 42.2% of their frequencies, and would be 22.5% without four-phonon scattering. Four-phonon collisions make 50% of the scattering of those that carry the heat.", "Half of the heat is carried by phonons below 66 cm⁻¹, and nine tenths below 428, in a spectrum that reaches 509 and whose widest gap runs from 265 to 342. Half is carried by free paths of over 0.16 nm, in modes that hold 12% of the heat capacity. Half is carried by phonons that are faster than 1.2 km/s, and half by those that live longer than 0.16 ps. These medians follow whichever modes still carry the heat, so more scattering can raise them.", "By frequency, in steps of 50 cm⁻¹ from zero, the shares of the heat are 45, 12, 11, 8, 6, 0, 0, 1, 7 and 7%. By branch, counted from the lowest at each wavevector, the first 6 carry 13, 14, 11, 3, 4 and 4%, and the other 30 together 52%.", "These are the 8 modes with the largest shares of the heat on this mesh of 847 wavevectors, each with its number of equivalent wavevectors, its frequency, speed and lifetime, and their joint share: branch 3 at q = (0, 1/11, 0), ×2, 14 cm⁻¹, 2.4 km/s, 2.5 ps, 1.6%; branch 1 at q = (1/11, 1/11, 0), ×4, 3 cm⁻¹, 1.8 km/s, 2.2 ps, 1.5%; branch 3 at q = (1/11, 0, 0), ×2, 12 cm⁻¹, 2.1 km/s, 2.1 ps, 1.1%; branch 2 at q = (0, 1/11, 1/7), ×4, 12 cm⁻¹, 1.5 km/s, 2.1 ps, 1.0%; branch 2 at q = (1/11, 0, 0), ×2, 11 cm⁻¹, 1.6 km/s, 2.9 ps, 1.0%; branch 2 at q = (1/11, 0, 1/7), ×4, 12 cm⁻¹, 1.5 km/s, 2.1 ps, 0.9%; branch 3 at q = (1/11, 1/11, 0), ×4, 22 cm⁻¹, 2.4 km/s, 0.78 ps, 0.9%; branch 2 at q = (0, 1/11, 0), ×2, 10 cm⁻¹, 1.7 km/s, 2.4 ps, 0.8%. The modes nearest Γ also stand for the longer waves that the mesh misses, so their shares, and those of the lowest frequencies, depend on the mesh. The four-phonon rates are sampled at random, so the lifetime and share of a mode that is scattered mostly that way can be far off.", "It would be 17% higher without four-phonon scattering, the same with one isotope of each element, and the same by relaxation times, which treat every collision as resisting the flow. Tunnelling between modes gives 89% of it, or 0.57 W/(m K), which is left out of the shares of the heat above. In grains of 100 nm, whose walls scatter every phonon, it is 0.64 W/(m K), or 100% as much. Of the heat in those grains, tunnelling aside, half is carried below 68 cm⁻¹ and nine tenths below 429, and the lowest three branches carry 37%. With the bulk crystal's tunnelling, the conductivity within such a grain is 0.62 W/(m K) along a, 0.67 along b and 0.63 along c. Tunnelling isn't calculated again for the mean values without four-phonon scattering, with one isotope of each element and in grains, but is held at 0.57 W/(m K).", "By the fitted force constants, the lowest optical mode at Γ is 36 cm⁻¹, with 57% of its kinetic energy on Sn and 43% on F (25% on F1 and 18% on F2); and the lowest mode of the waves that double the cell, at q = (0, 0, 1/2), is 23 cm⁻¹, with 66% of its kinetic energy on F (34% on F2 and 32% on F1) and 34% on Sn. Under 40 cm⁻¹ the fit can be off by tens of cm⁻¹, and can hide a weak instability.", "At 600 K its phonons are strongly damped. Heat then also shifts their frequencies, which is left out, and can change the value by a third or more.", "Its harmonic spectrum, by frozen waves, leaves it unsettled whether any mode is imaginary. The lowest came out at 7i cm⁻¹ at q = (0, 0, 1/3).", "The remaining notes are on the crystal's structure and ground state.", "The crystal lies 8 meV per atom above another structure of this formula, one from our own calculations in space group Pbcn."]}, "run_times": {"this_property": ["Drawing of randomly displaced supercells: 2 s on 4 vCPUs (AMD EPYC).", "r²SCAN single point, 48 runs: from 11 s (36 atoms, 6 k-points) to 23 s (48 atoms, 6 k-points) on 4 vCPUs (AMD EPYC), summing to 15 min.", "r²SCAN single point, 74 runs: from 7 s (60 atoms, 4 k-points) to 21 s (60 atoms, 2×2×2 k-mesh) on 16 vCPUs (AMD EPYC), summing to 14 min.", "r²SCAN DFPT permittivity and Born charges with their ground state (12 atoms, 48 k-points, further k-points of its own for the field's response): 10 s on 16 vCPUs (AMD EPYC).", "phono3py and FourPhonon, phonon Boltzmann transport with three-phonon scattering and randomly sampled four-phonon processes, after a fit of force constants to given forces (12 atoms, 847 three-phonon q-points): 4.2 min on 16 vCPUs (AMD EPYC).", "Together these used 6.0 vCPU-hours."]}}